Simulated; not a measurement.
{"formula": "Hf2FePd", "space_group": "P4/mmm", "property": "Bader charges", "method": {"name": "r²SCAN, with Bader's analysis of the density", "program": "our DFT code", "known_error": "In our tests on over 100 crystals, our DFT code's and VASP's mean charges of an element differed by 0.01 e in the median, and by about 0.3 e at most, in perchlorates, where our DFT code's match a calculation with all the electrons."}, "notes": ["A Bader charge is not an oxidation state: in a salt it's usually smaller, and in an alloy it also counts how the atoms share the space.", "Our own script averages the atoms' charges, and gives any maximum of the density on a bond between two like atoms of a non-metal or metalloid to those atoms.", "Electrons between the atoms, as in an electride, count as an atom's unless the density has a maximum there.", "The values leave out spin–orbit coupling.", "The remaining notes are on the crystal's structure and ground state.", "r²SCAN puts the magnetic metals Cr, Fe and Co too low in energy beside many of their compounds, so one that has been made can seem unstable, most of all where that element is among its competing phases.", "r²SCAN can give a metal moments that are too large, or that the real one lacks, and can choose the wrong order."], "values": {"mean_charges_e": {"Hf": 1.36, "Fe": -1.26, "Pd": -1.47}, "mean_basin_volumes_Å3": {"Hf": 14.4, "Fe": 17.5, "Pd": 21.6}}, "structure": {"cell": {"a": 3.209, "c": 6.596}, "sites": [["Hf", "2g", 0, 0, 0.2332], ["Fe", "1c", 0.5, 0.5, 0], ["Pd", "1d", 0.5, 0.5, 0.5]], "relaxed_in": "r²SCAN", "starting_structure": "a calculated one from the Alexandria database"}, "ground_state": {"method": "r²SCAN", "program": "our DFT code", "energy_above_hull_meV_per_atom": 44, "magnetic_order": "antiferromagnetic"}, "run_times": {"this_property": ["Our DFT code, r²SCAN single point with Bader charges (8 atoms, 1,734 k-points, spin-polarised): 50 s on 16 vCPUs (AMD EPYC)."]}}